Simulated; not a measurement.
{"series": "Exchange of hydroxide, oxide or water for C₂H₂O₄, to give Hf(IV) with n × oxalate, at a net charge of 0", "what_changes": "the number of ligands, n", "about": "These values are gathered from the members' own records, and the series may have further members that aren't given here. A pair of members is compared in the methods that have both. The methods disagree on it if two put it in opposite orders, each by more than any stated margin, and it's otherwise too close to tell if one is within that margin. Signs are counted likewise. A percentage is null where the mean size is within the margin. Agreement between methods doesn't show that they're right.", "quantities": [{"quantity": "log₁₀ K of exchange, with 12 outer waters", "methods_and_checks": ["Single points in def2-TZVPD and SMD water, with any CCSD(T) in a local approximation (DLPNO) and near its basis limit, on B3LYP-D4's structures and vibrations of the lowest forms that a learned potential proposed, at 25 °C. Any CCSD(T) has ωB97M-V's outer waters. All methods share their arrangements, which scatter by about 6 kJ/mol a solute, so small differences between members may be chance. We found too few measured constants of this sort to check it. As a rough guide, this is the check of our binding constants. Against 553 binding constants that were measured, or follow from measured constants, ωB97M-V's values with 12 outer waters were 2.5 powers of ten off on average (50% of their mean size), with a mean error of +1.8."], "members": [{"member": "n = 1", "note": "[Hf(OH)₄(H₂O)₂] + C₂H₂O₄ ⇌ [Hf(C₂O₄)(OH)₂(H₂O)₃] + H₂O.", "ωB97M-V": 15.7, "PBE0-D3(BJ)": 14.7, "r²SCAN-D4": 14.6, "CCSD(T)": 15.6}, {"member": "n = 2", "note": "[Hf(C₂O₄)(OH)₂(H₂O)₃] + C₂H₂O₄ ⇌ [Hf(C₂O₄)₂(H₂O)₄] + H₂O.", "ωB97M-V": 12.7, "PBE0-D3(BJ)": 11.0, "r²SCAN-D4": 10.8}], "agreement": {"margin": 0.5, "all methods": {"on_each_member's_sign": {"agree": 2, "disagree": 0}, "on_each_pair's_order": {"agree": 1, "disagree": 0}}, "PBE0-D3(BJ) against ωB97M-V": {"on_each_member's_sign": {"agree": 2, "disagree": 0}, "on_each_pair's_order": {"agree": 1, "disagree": 0}, "mean_difference": -1.35, "mean_absolute_difference_as_percent_of_the_mean_size": 9.5, "mean_absolute_difference_in_changes_between_members_as_percent_of_their_mean_size": 23.3}, "r²SCAN-D4 against ωB97M-V": {"on_each_member's_sign": {"agree": 2, "disagree": 0}, "on_each_pair's_order": {"agree": 1, "disagree": 0}, "mean_difference": -1.5, "mean_absolute_difference_as_percent_of_the_mean_size": 10.6, "mean_absolute_difference_in_changes_between_members_as_percent_of_their_mean_size": 26.7}}}, {"quantity": "log₁₀ K of exchange, with no outer waters", "methods_and_checks": ["Single points in def2-TZVPD and SMD water, with any CCSD(T) in a local approximation (DLPNO) and near its basis limit, on B3LYP-D4's structures and vibrations of the lowest forms that a learned potential proposed, at 25 °C. Each species' form was chosen by ωB97M-V, allowing for outer waters, and so needn't be its lowest without them, or in another method. We found too few measured constants of this sort to check it. As a rough guide, this is the check of our binding constants. Against 553 binding constants that were measured, or follow from measured constants, ωB97M-V's values with no outer waters were 9.3 powers of ten off on average (185% of their mean size), with a mean error of +9.3."], "members": [{"member": "n = 1", "note": "[Hf(OH)₄(H₂O)₂] + C₂H₂O₄ ⇌ [Hf(C₂O₄)(OH)₂(H₂O)₃] + H₂O.", "ωB97M-V": 15.4, "PBE0-D3(BJ)": 14.5, "r²SCAN-D4": 14.9, "LC-ωPBE-D3(BJ)": 15.2, "CCSD(T)": 15.2}, {"member": "n = 2", "note": "[Hf(C₂O₄)(OH)₂(H₂O)₃] + C₂H₂O₄ ⇌ [Hf(C₂O₄)₂(H₂O)₄] + H₂O.", "ωB97M-V": 11.2, "PBE0-D3(BJ)": 10.2, "r²SCAN-D4": 10.5, "LC-ωPBE-D3(BJ)": 11.1}], "agreement": {"margin": 0.5, "all methods": {"on_each_member's_sign": {"agree": 2, "disagree": 0}, "on_each_pair's_order": {"agree": 1, "disagree": 0}}, "PBE0-D3(BJ) against ωB97M-V": {"on_each_member's_sign": {"agree": 2, "disagree": 0}, "on_each_pair's_order": {"agree": 1, "disagree": 0}, "mean_difference": -0.95, "mean_absolute_difference_as_percent_of_the_mean_size": 7.1, "mean_absolute_difference_in_changes_between_members_as_percent_of_their_mean_size": 2.4}, "r²SCAN-D4 against ωB97M-V": {"on_each_member's_sign": {"agree": 2, "disagree": 0}, "on_each_pair's_order": {"agree": 1, "disagree": 0}, "mean_difference": -0.6, "mean_absolute_difference_as_percent_of_the_mean_size": 4.5, "mean_absolute_difference_in_changes_between_members_as_percent_of_their_mean_size": 4.8}, "LC-ωPBE-D3(BJ) against ωB97M-V": {"on_each_member's_sign": {"agree": 2, "disagree": 0}, "on_each_pair's_order": {"agree": 1, "disagree": 0}, "mean_difference": -0.15, "mean_absolute_difference_as_percent_of_the_mean_size": 1.1, "mean_absolute_difference_in_changes_between_members_as_percent_of_their_mean_size": 2.4}}}, {"quantity": "the product's shortest bond from the centre to that ligand, in Å", "methods_and_checks": ["B3LYP-D4 in C-PCM water, with no outer waters. Each species' form was chosen by ωB97M-V, allowing for outer waters, and so needn't be its lowest without them, or in another method."], "members": [{"member": "n = 1", "note": "In [Hf(C₂O₄)(OH)₂(H₂O)₃].", "B3LYP-D4": 2.186}, {"member": "n = 2", "note": "In [Hf(C₂O₄)₂(H₂O)₄].", "B3LYP-D4": 2.14}]}]}